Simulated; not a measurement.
{"subject": "A step of wet etching: the Si–N bond of Si(OSiH₃)₂(NH₂)–NHSiH₃, attacked in water by HF₂⁻ with NH₄⁺, with 3 further water molecules", "context": "The cluster is a free molecule that stands for one site of silicon oxynitride, with no lattice to hold it. The etchant is met in buffered HF. Clusters and etchants are crossed systematically, so this needn't be a workable etch, and one step's rate isn't a film's etch rate.", "cluster_smiles": "N[Si:1](O[SiH3])(O[SiH3])[NH:2][SiH3]", "etchant_smiles": "[F-:3].F.[NH4+]", "numbered_atoms": "1 is the centre, 2 leaves it, and 3 or an atom like it attacks. Protons on N, O, S and halogens are free to move, so the names are of the starting forms.", "total_charge": 0, "method": {"search": "A learned potential (OrbMol-v2), with a correction for the solvent that we fitted to DFT, searched at random for the complexes, intermediates and saddles, with protons passing directly or by way of the other molecules. It kept only paths on which the named etchant breaks the named bond, though a water may bind the centre too, and which leave the cluster's other bonds whole. So an attack by another of the molecules, on another bond or on a capping group may be faster. Most of that search ran on a quicker network that we taught to copy the potential, which then refined the lowest. All structures are closed shells, so no path by way of radicals, or of the solid's own electrons and holes, was searched.", "structures_and_vibrations": "B3LYP-D4 in PySCF, in a C-PCM continuum of water with SMD's radii (but at least 2 Å for metals), then converged the lowest candidates, followed each saddle downhill to both its ends by relaxations in short steps, and gave the vibrations, by differences of its forces. Its basis is def2-SVP on H to F, and def2-TZVP on heavier atoms without the main groups' f functions, with diffuse functions on N, chalcogens and halogens. Every structure, vibration and energy here is from DFT or beyond. ", "energies": "Final energies are single points by PySCF, in the def2-TZVPD basis with density fitting, in SMD's continuum of water at 25 °C, with SMD18's radii for Br and I and at least 2 Å for each metal. Elements past Kr have def2's scalar-relativistic core potentials, and there is no other relativity, no spin–orbit coupling and no counterpoise correction. The second continuum is C-PCM, with 1.2 times the van der Waals radii (1.32 Å for H, and at least 2.4 Å for metals) and no surface tensions. The values in a vacuum are on the same structures. There most ions with two or more negative charges don't bind their last electrons, which only the basis holds in. CCSD(T) is a composite estimate of its basis limit in a vacuum, with ωB97M-V's solvation energy added: Hartree–Fock in quadruple zeta, MP2's correlation extrapolated from triple and quadruple zeta (both by PySCF), and Psi4's DLPNO-CCSD(T) less its local MP2 in triple zeta, with its normal cut-offs, but for a tight one on pairs and looser ones on triples. The bases are jun-cc-pV(n+d)Z for H, B to F and Al to Cl, cc-pwCVnZ for the d block, and aug-cc-pwCVnZ less its highest diffuse shell for the heavier p block, with core potentials from Cu on. The d block's outer cores and the heavier p block's d shells are correlated, and other cores are frozen. On 14 small reactions of ours, the local approximation was 0.014 eV (0.6% of their mean size) from canonical CCSD(T) on average, and at most 0.04 eV (3%), and bound every complex a little too weakly.", "charges_and_bond_orders": "Charges, Wiberg's bond orders (both in intrinsic atomic orbitals) and frontier levels are ωB97M-V's in SMD. Atoms are numbered by their lines in that point's own structure, and angles are in degrees.", "free_energies": "A free energy adds to each method's energy the zero-point and thermal terms of a rigid rotor and harmonic oscillator, with Grimme's free-rotor entropy for soft modes, at 1 mol/L. Each state is the lowest arrangement that was found for it, with no symmetry number or entropy of conformers, so values are for one bond. Changes of conformer and of hydrogen bonds, the moves of protons away from an intermediate's centre or within the reactants' and products' complexes, and a metal's uptake of water are all taken to be fast.", "barriers_and_rates": "The barrier is the largest rise in free energy along the path, from the separate reactants, their complex, or any intermediate that is reached before that rise's top. B3LYP-D4, with estimated thermal terms, judges which minima off the path are so reached. But where such a minimum seemed deep enough to raise the barrier, and its way in lay within about 30 kJ/mol of that top, ωB97M-V at 25 °C settles it for all methods. Every method's barrier is along the path that is lowest by ωB97M-V, which needn't be its own lowest. Rates are Eyring's, with no tunnelling or recrossing. The continuum is that of pure water at 25 °C at every temperature, which is a rough stand-in for a hot or concentrated bath, and its own entropy is counted in the energy. Bringing molecules together costs a gas's entropy here, so a barrier from the separate reactants probably grows too fast with temperature, by roughly 15 kJ/mol in 100 K, and these rates give no reliable activation energy."}, "known_errors": "These calculations missed their check against measurements, in every method. On 31 measured rates of molecules in water, ωB97M-V's barriers are 13 kJ/mol (17%) off on average, which is over a hundredfold in rate. It orders 49 of 53 clearly different pairs of molecules' rates rightly, but its differences are about as far off as the measured ones are large. Against 19 etch rates of Si, Ge and their compounds, each taken as one site's barrier, it's 27 kJ/mol (30%) off, and orders only 16 of 21 clear pairs rightly, so it doesn't predict selectivities. Its 22 activation energies are 30 kJ/mol (51%) too low on average. No molecule tested an oxidation, fluoride's attack on Si, or any bond of Si or Ge but Si–O, and nothing tested HfO₂, ZrO₂, a low-k film or any III–V compound but AlN. For Si–N bonds, ωB97M-V's barriers are 38 kJ/mol (40%) too low on average against six etch rates of silicon nitride, and they wrongly make it faster than silica in dilute HF. In our own tests, three new searches in place of the one, with an earlier and less thorough way of following them up, moved 102 barriers by 4 kJ/mol (6%) on average, 13 of them by over 10, and by at most 26. Converging and vibrating the structures again in a triple-zeta basis on every atom moved 21 smaller cases' barriers by 1.2 kJ/mol (1.4%) on average, and by at most 4. The forces leave out the grid's response. Adding it, on a finer grid, moved 34 structures' free energies by 0.3 kJ/mol on average (0.4% of a typical barrier), and by at most 3.", "separate_reactants": {"about": "The zero of every level is the cluster alone at 1 mol/L, and the etchant together with its waters at 1 mol/L, each in the continuum. That leaves out the coming together of HF₂⁻ and NH₄⁺ from a dilute bath, whose free energy is +11 kJ/mol by ωB97M-V at 1 mol/L, from three waters round each.", "cluster": {"centre": "Si2", "centre's_charge": 1.84, "centre's_neighbours": [{"atoms": "Si2–N3", "group": "NH(Si), which leaves", "length_ang": 1.706, "bond_order": 0.78, "charge": -1.2, "hydrogen_bonds_accepted": 0}, {"atoms": "Si2–N1", "group": "NH₂", "length_ang": 1.695, "bond_order": 0.85, "charge": -1.05, "hydrogen_bonds_accepted": 0, "angle_from_the_leaving_atom": 111}, {"atoms": "Si2–O5", "group": "O(Si)", "length_ang": 1.646, "bond_order": 0.68, "charge": -1.02, "hydrogen_bonds_accepted": 0, "angle_from_the_leaving_atom": 103}, {"atoms": "Si2–O7", "group": "O(Si)", "length_ang": 1.642, "bond_order": 0.7, "charge": -1.02, "hydrogen_bonds_accepted": 0, "angle_from_the_leaving_atom": 114}], "highest_filled_eV": -9.885, "lowest_empty_eV": 0.832}, "etchant_with_its_waters": {"molecules": "HF₂⁻ + NH₄⁺ + 3 H₂O", "highest_filled_eV": -11.541}}, "mechanism": "associative: the centre takes a new group, and the bond breaks afterwards", "lowest_path_found": [{"point": "the reactants' complex", "molecules": "Si₄H₁₃N₂O₂⁺ + 2 F⁻ + NH₄⁺ + 3 H₂O", "free_energy_at_25_C_kJ_per_mol": {"ωB97M-V": 27.7, "PBE0-D3(BJ)": 19.5, "r²SCAN-D4": 17.7, "LC-ωPBE-D3(BJ)": 21.4, "ωB97M-V in C-PCM": 41.3}, "energy_without_thermal_terms_by_ωB97M-V_kJ_per_mol": -42.1, "centre": "Si2", "centre's_charge": 1.89, "centre's_neighbours": [{"atoms": "Si2–N7", "group": "NH(Si), which leaves", "length_ang": 1.685, "bond_order": 0.83, "charge": -1.21, "hydrogen_bonds_accepted": 0}, {"atoms": "Si2–N1", "group": "NH₃", "length_ang": 1.795, "bond_order": 0.6, "charge": -0.84, "hydrogen_bonds_accepted": 0, "angle_from_the_leaving_atom": 110}, {"atoms": "Si2–O3", "group": "O(Si)", "length_ang": 1.606, "bond_order": 0.77, "charge": -1.0, "hydrogen_bonds_accepted": 0, "angle_from_the_leaving_atom": 109}, {"atoms": "Si2–O5", "group": "O(Si)", "length_ang": 1.616, "bond_order": 0.76, "charge": -1.0, "hydrogen_bonds_accepted": 0, "angle_from_the_leaving_atom": 115}]}, {"point": "saddle 1", "what": "Between the two ends of its descents, Si2–F10 forms.", "unstable_mode_per_cm": "88i", "that_mode_mostly_changes": ["Si2–F10"], "free_energy_at_25_C_kJ_per_mol": {"ωB97M-V": 28.9, "PBE0-D3(BJ)": 32.1, "r²SCAN-D4": 22.8, "LC-ωPBE-D3(BJ)": 28.0, "ωB97M-V in C-PCM": 48.2}, "energy_without_thermal_terms_by_ωB97M-V_kJ_per_mol": -49.4, "centre": "Si2", "centre's_charge": 1.86, "centre's_neighbours": [{"atoms": "Si2–N7", "group": "NH(Si), which leaves", "length_ang": 1.69, "bond_order": 0.84, "charge": -1.18, "hydrogen_bonds_accepted": 0}, {"atoms": "Si2–N1", "group": "NH₃", "length_ang": 1.821, "bond_order": 0.57, "charge": -0.8, "hydrogen_bonds_accepted": 0, "angle_from_the_leaving_atom": 117}, {"atoms": "Si2–O3", "group": "O(Si)", "length_ang": 1.619, "bond_order": 0.76, "charge": -1.0, "hydrogen_bonds_accepted": 0, "angle_from_the_leaving_atom": 122}, {"atoms": "Si2–O5", "group": "O(Si)", "length_ang": 1.647, "bond_order": 0.68, "charge": -1.02, "hydrogen_bonds_accepted": 0, "angle_from_the_leaving_atom": 101}, {"atoms": "Si2–F10", "group": "F", "length_ang": 2.418, "bond_order": 0.14, "charge": -0.65, "hydrogen_bonds_accepted": 3, "angle_from_the_leaving_atom": 79}]}, {"point": "intermediate 1", "what": "an adduct", "molecules": "Si₄H₁₃N₂O₂F + F⁻ + NH₄⁺ + 3 H₂O", "free_energy_at_25_C_kJ_per_mol": {"ωB97M-V": -25.0, "PBE0-D3(BJ)": -19.0, "r²SCAN-D4": -30.7, "LC-ωPBE-D3(BJ)": -22.0, "ωB97M-V in C-PCM": -15.6}, "energy_without_thermal_terms_by_ωB97M-V_kJ_per_mol": -112.2, "centre": "Si2", "centre's_charge": 1.83, "centre's_neighbours": [{"atoms": "Si2–N7", "group": "NH(Si), which leaves", "length_ang": 1.731, "bond_order": 0.76, "charge": -1.18, "hydrogen_bonds_accepted": 1}, {"atoms": "Si2–N1", "group": "NH₃", "length_ang": 1.947, "bond_order": 0.45, "charge": -0.77, "hydrogen_bonds_accepted": 0, "angle_from_the_leaving_atom": 91}, {"atoms": "Si2–O3", "group": "O(Si)", "length_ang": 1.667, "bond_order": 0.68, "charge": -1.02, "hydrogen_bonds_accepted": 0, "angle_from_the_leaving_atom": 122}, {"atoms": "Si2–O5", "group": "O(Si)", "length_ang": 1.667, "bond_order": 0.68, "charge": -1.02, "hydrogen_bonds_accepted": 0, "angle_from_the_leaving_atom": 122}, {"atoms": "Si2–F9", "group": "F", "length_ang": 1.74, "bond_order": 0.46, "charge": -0.61, "hydrogen_bonds_accepted": 0, "angle_from_the_leaving_atom": 90}]}, {"point": "saddle 2", "what": "Between the two ends of its descents, Si2–F10 forms.", "unstable_mode_per_cm": "75i", "that_mode_mostly_changes": ["Si2–F10"], "free_energy_at_25_C_kJ_per_mol": {"ωB97M-V": 6.9, "PBE0-D3(BJ)": 21.3, "r²SCAN-D4": 4.6, "LC-ωPBE-D3(BJ)": 13.5, "ωB97M-V in C-PCM": 20.8}, "energy_without_thermal_terms_by_ωB97M-V_kJ_per_mol": -72.7, "centre": "Si2", "centre's_charge": 1.83, "centre's_neighbours": [{"atoms": "Si2–N7", "group": "NH(Si), which leaves", "length_ang": 1.742, "bond_order": 0.71, "charge": -1.2, "hydrogen_bonds_accepted": 0}, {"atoms": "Si2–N1", "group": "NH₃", "length_ang": 1.935, "bond_order": 0.45, "charge": -0.75, "hydrogen_bonds_accepted": 0, "angle_from_the_leaving_atom": 100}, {"atoms": "Si2–O3", "group": "O(Si)", "length_ang": 1.706, "bond_order": 0.61, "charge": -1.01, "hydrogen_bonds_accepted": 0, "angle_from_the_leaving_atom": 98}, {"atoms": "Si2–O5", "group": "O(Si)", "length_ang": 1.703, "bond_order": 0.63, "charge": -1.02, "hydrogen_bonds_accepted": 0, "angle_from_the_leaving_atom": 101}, {"atoms": "Si2–F9", "group": "F", "length_ang": 1.713, "bond_order": 0.51, "charge": -0.6, "hydrogen_bonds_accepted": 0, "angle_from_the_leaving_atom": 104}, {"atoms": "Si2–F10", "group": "F", "length_ang": 2.482, "bond_order": 0.13, "charge": -0.63, "hydrogen_bonds_accepted": 3, "angle_from_the_leaving_atom": 174}]}, {"point": "intermediate 2", "what": "an adduct", "molecules": "Si₄H₁₃N₂O₂F₂⁻ + NH₄⁺ + 3 H₂O", "free_energy_at_25_C_kJ_per_mol": {"ωB97M-V": -25.3, "PBE0-D3(BJ)": -11.7, "r²SCAN-D4": -25.9, "LC-ωPBE-D3(BJ)": -18.4, "ωB97M-V in C-PCM": -17.8}, "energy_without_thermal_terms_by_ωB97M-V_kJ_per_mol": -112.3, "centre": "Si2", "centre's_charge": 1.82, "centre's_neighbours": [{"atoms": "Si2–N7", "group": "NH(Si), which leaves", "length_ang": 1.797, "bond_order": 0.62, "charge": -1.18, "hydrogen_bonds_accepted": 0}, {"atoms": "Si2–N1", "group": "NH₃", "length_ang": 1.99, "bond_order": 0.42, "charge": -0.74, "hydrogen_bonds_accepted": 0, "angle_from_the_leaving_atom": 91}, {"atoms": "Si2–O3", "group": "O(Si)", "length_ang": 1.764, "bond_order": 0.54, "charge": -0.99, "hydrogen_bonds_accepted": 1, "angle_from_the_leaving_atom": 96}, {"atoms": "Si2–O5", "group": "O(Si)", "length_ang": 1.738, "bond_order": 0.55, "charge": -1.03, "hydrogen_bonds_accepted": 0, "angle_from_the_leaving_atom": 92}, {"atoms": "Si2–F9", "group": "F", "length_ang": 1.753, "bond_order": 0.46, "charge": -0.62, "hydrogen_bonds_accepted": 1, "angle_from_the_leaving_atom": 90}, {"atoms": "Si2–F10", "group": "F", "length_ang": 1.752, "bond_order": 0.46, "charge": -0.61, "hydrogen_bonds_accepted": 1, "angle_from_the_leaving_atom": 175}]}, {"point": "saddle 3", "what": "Between the two ends of its descents, H29 moves from N11 to N7.", "unstable_mode_per_cm": "1033i", "that_mode_mostly_changes": ["N7–H29", "N11–H29"], "free_energy_at_25_C_kJ_per_mol": {"ωB97M-V": -20.5, "PBE0-D3(BJ)": -12.9, "r²SCAN-D4": -28.9, "LC-ωPBE-D3(BJ)": -21.1, "ωB97M-V in C-PCM": -4.1}, "energy_without_thermal_terms_by_ωB97M-V_kJ_per_mol": -93.5, "centre": "Si2", "centre's_charge": 1.83, "centre's_neighbours": [{"atoms": "Si2–N7", "group": "NH(Si), which leaves", "length_ang": 1.861, "bond_order": 0.56, "charge": -1.06, "hydrogen_bonds_accepted": 1}, {"atoms": "Si2–N1", "group": "NH₃", "length_ang": 1.975, "bond_order": 0.44, "charge": -0.74, "hydrogen_bonds_accepted": 0, "angle_from_the_leaving_atom": 175}, {"atoms": "Si2–O3", "group": "O(Si)", "length_ang": 1.748, "bond_order": 0.54, "charge": -1.0, "hydrogen_bonds_accepted": 1, "angle_from_the_leaving_atom": 92}, {"atoms": "Si2–O5", "group": "O(Si)", "length_ang": 1.733, "bond_order": 0.56, "charge": -1.02, "hydrogen_bonds_accepted": 0, "angle_from_the_leaving_atom": 96}, {"atoms": "Si2–F9", "group": "F", "length_ang": 1.739, "bond_order": 0.47, "charge": -0.61, "hydrogen_bonds_accepted": 1, "angle_from_the_leaving_atom": 91}, {"atoms": "Si2–F10", "group": "F", "length_ang": 1.736, "bond_order": 0.47, "charge": -0.61, "hydrogen_bonds_accepted": 1, "angle_from_the_leaving_atom": 91}], "other_changing_bonds": [{"atoms": "N7–H29", "length_ang": 1.354, "bond_order": 0.38}, {"atoms": "N11–H29", "length_ang": 1.259, "bond_order": 0.48}]}, {"point": "intermediate 3", "what": "an adduct", "molecules": "Si₄H₁₄N₂O₂F₂ + NH₃ + 3 H₂O", "free_energy_at_25_C_kJ_per_mol": {"ωB97M-V": -34.2, "PBE0-D3(BJ)": -20.1, "r²SCAN-D4": -32.2, "LC-ωPBE-D3(BJ)": -27.6, "ωB97M-V in C-PCM": -22.3}, "energy_without_thermal_terms_by_ωB97M-V_kJ_per_mol": -120.6, "centre": "Si2", "centre's_charge": 1.85, "centre's_neighbours": [{"atoms": "Si2–N7", "group": "NH₂(Si), which leaves", "length_ang": 1.957, "bond_order": 0.45, "charge": -0.94, "hydrogen_bonds_accepted": 0}, {"atoms": "Si2–N1", "group": "NH₃", "length_ang": 1.957, "bond_order": 0.46, "charge": -0.74, "hydrogen_bonds_accepted": 0, "angle_from_the_leaving_atom": 89}, {"atoms": "Si2–O3", "group": "O(Si)", "length_ang": 1.743, "bond_order": 0.56, "charge": -1.02, "hydrogen_bonds_accepted": 1, "angle_from_the_leaving_atom": 89}, {"atoms": "Si2–O5", "group": "O(Si)", "length_ang": 1.718, "bond_order": 0.57, "charge": -1.01, "hydrogen_bonds_accepted": 0, "angle_from_the_leaving_atom": 90}, {"atoms": "Si2–F9", "group": "F", "length_ang": 1.694, "bond_order": 0.52, "charge": -0.63, "hydrogen_bonds_accepted": 0, "angle_from_the_leaving_atom": 175}, {"atoms": "Si2–F10", "group": "F", "length_ang": 1.727, "bond_order": 0.47, "charge": -0.61, "hydrogen_bonds_accepted": 1, "angle_from_the_leaving_atom": 86}]}, {"point": "saddle 4", "what": "Between the two ends of its descents, Si2–N7 breaks.", "unstable_mode_per_cm": "69i", "that_mode_mostly_changes": ["Si2–N7"], "free_energy_at_25_C_kJ_per_mol": {"ωB97M-V": -10.9, "PBE0-D3(BJ)": 3.4, "r²SCAN-D4": -11.9, "LC-ωPBE-D3(BJ)": 2.0, "ωB97M-V in C-PCM": -0.4}, "energy_without_thermal_terms_by_ωB97M-V_kJ_per_mol": -87.0, "centre": "Si2", "centre's_charge": 1.93, "centre's_neighbours": [{"atoms": "Si2–N7", "group": "NH₂(Si), which leaves", "length_ang": 3.021, "bond_order": 0.06, "charge": -1.0, "hydrogen_bonds_accepted": 0}, {"atoms": "Si2–N1", "group": "NH₃", "length_ang": 1.91, "bond_order": 0.48, "charge": -0.76, "hydrogen_bonds_accepted": 0, "angle_from_the_leaving_atom": 86}, {"atoms": "Si2–O3", "group": "O(Si)", "length_ang": 1.655, "bond_order": 0.68, "charge": -1.03, "hydrogen_bonds_accepted": 0, "angle_from_the_leaving_atom": 178}, {"atoms": "Si2–O5", "group": "O(Si)", "length_ang": 1.684, "bond_order": 0.65, "charge": -1.01, "hydrogen_bonds_accepted": 1, "angle_from_the_leaving_atom": 73}, {"atoms": "Si2–F9", "group": "F", "length_ang": 1.653, "bond_order": 0.57, "charge": -0.6, "hydrogen_bonds_accepted": 0, "angle_from_the_leaving_atom": 71}, {"atoms": "Si2–F10", "group": "F", "length_ang": 1.694, "bond_order": 0.53, "charge": -0.61, "hydrogen_bonds_accepted": 0, "angle_from_the_leaving_atom": 83}], "other_imaginary_modes_counted_as_real_per_cm": ["19i"]}, {"point": "the products' complex", "molecules": "Si₃H₁₀NO₃F + SiH₅N + F⁻ + NH₄⁺ + 2 H₂O", "free_energy_at_25_C_kJ_per_mol": {"ωB97M-V": -46.6, "PBE0-D3(BJ)": -43.5, "r²SCAN-D4": -54.6, "LC-ωPBE-D3(BJ)": -43.0, "ωB97M-V in C-PCM": -40.7}, "energy_without_thermal_terms_by_ωB97M-V_kJ_per_mol": -127.2, "centre": "Si2", "centre's_charge": 1.89, "centre's_neighbours": [{"atoms": "Si2–N7", "group": "NH₂(Si), which leaves", "length_ang": 4.996, "bond_order": 0, "charge": -1.01, "hydrogen_bonds_accepted": 1}, {"atoms": "Si2–N1", "group": "NH₃", "length_ang": 1.964, "bond_order": 0.43, "charge": -0.77, "hydrogen_bonds_accepted": 0}, {"atoms": "Si2–O3", "group": "O(Si)", "length_ang": 1.664, "bond_order": 0.67, "charge": -1.02, "hydrogen_bonds_accepted": 0}, {"atoms": "Si2–O5", "group": "O(Si)", "length_ang": 1.664, "bond_order": 0.67, "charge": -1.02, "hydrogen_bonds_accepted": 0}, {"atoms": "Si2–F9", "group": "F", "length_ang": 1.72, "bond_order": 0.49, "charge": -0.63, "hydrogen_bonds_accepted": 0}, {"atoms": "Si2–O13", "group": "OH", "length_ang": 1.649, "bond_order": 0.74, "charge": -0.91, "hydrogen_bonds_accepted": 1}]}], "net_reaction": {"about": "That bond's reaction with the neutral reagent, between separate molecules in the continuum with no explicit water, each at 1 mol/L but for water, which is pure. Against eight measured equilibria, ωB97M-V's net reactions are 28 kJ/mol (109%) too favourable for the four in which HF replaces a borate's OH, and 6 (47%) off on average for the rest. Against the NBS tables (Wagman et al., J. Phys. Chem. Ref. Data 11, Suppl. 2, 1982), ωB97M-V in SMD hydrates a lone HF 14 kJ/mol (43%) too weakly, and a water 4 kJ/mol (16%) too strongly, which by itself makes the side with HF too high.", "smiles": "F + N[Si](N[SiH3])(O[SiH3])O[SiH3] >> N[SiH3] + N[Si](F)(O[SiH3])O[SiH3]", "free_energy_at_25_C_kJ_per_mol": {"ωB97M-V": -71.6, "PBE0-D3(BJ)": -66.9, "r²SCAN-D4": -76.5, "LC-ωPBE-D3(BJ)": -64.8, "CCSD(T)": -72.2, "ωB97M-V in C-PCM": -73.5}, "energy_without_thermal_terms_by_ωB97M-V_kJ_per_mol": -61.8}, "other_saddles_or_held_points": {"about": "These are the structures' own B3LYP-D4 energies, with no thermal terms, above the reactants' complex. None is on the paths above.", "list": [{"between": ["the products' complex", "an adduct"], "is_a_saddle": true, "energy_kJ_per_mol": -7.4, "changing_bonds_ang": ["Si–N 2.94"]}, {"between": ["the products' complex", "an adduct"], "is_a_saddle": true, "energy_kJ_per_mol": 14.1, "changing_bonds_ang": ["Si–N 2.52"]}, {"between": ["intermediate 1", "an adduct"], "is_a_saddle": true, "energy_kJ_per_mol": 19.4, "changing_bonds_ang": ["Si–O 2.81"]}, {"between": ["an adduct", "an adduct"], "is_a_saddle": true, "energy_kJ_per_mol": 28.2, "changing_bonds_ang": ["N–H 1.24", "N–H 1.37"]}, {"between": ["an adduct", "an adduct"], "is_a_saddle": true, "energy_kJ_per_mol": 32.5, "changing_bonds_ang": ["F–H 1.23", "O–H 1.13", "O–H 1.11", "O–H 1.33"]}, {"between": ["intermediate 1", "an adduct"], "is_a_saddle": true, "energy_kJ_per_mol": 41.2, "changing_bonds_ang": ["N–H 1.31", "N–H 1.30"]}, {"between": ["an adduct", "an adduct"], "is_a_saddle": true, "energy_kJ_per_mol": 41.9, "changing_bonds_ang": ["N–H 1.25", "O–H 1.05", "O–H 1.46", "O–H 1.27"]}, {"between": ["an adduct", "an adduct"], "is_a_saddle": true, "energy_kJ_per_mol": 46.2, "changing_bonds_ang": ["N–H 1.34", "F–H 1.07", "O–H 1.29", "O–H 1.19"]}]}, "starts_in_the_search": 9793, "series": ["Si–NHSiH₃, with NH₂ or OSiH₃ on the centre, in which what changes is the number of OSiH₃ groups on the centre", "Si(OSiH₃)₂(NH₂)–NHSiH₃ with each etchant"], "structures_ang": {"the separate cluster": ["N -2.306 1.366 0.286", "Si -0.895 0.457 0.051", "N -1.250 -1.200 -0.150", "Si -0.404 -2.537 0.558", "O 0.185 0.458 1.293", "Si 1.678 0.960 1.764", "O -0.136 1.143 -1.232", "Si 0.898 0.785 -2.461", "H -2.970 1.105 1.011", "H -2.308 2.371 0.128", "H -2.029 -1.437 -0.765", "H -0.885 -3.776 -0.101", "H -0.645 -2.656 2.021", "H 1.062 -2.414 0.361", "H 2.256 -0.073 2.655", "H 2.553 1.147 0.580", "H 1.569 2.243 2.499", "H 1.756 1.967 -2.706", "H 1.743 -0.380 -2.103", "H 0.127 0.470 -3.688"], "the reactants' complex": ["N 1.350 -0.516 -0.627", "Si 0.511 1.071 -0.655", "O -0.135 1.276 -2.111", "Si -0.292 1.240 -3.751", "O 1.710 2.118 -0.374", "Si 2.261 3.429 0.467", "N -0.728 1.078 0.487", "Si -2.391 1.523 0.257", "F -0.295 -2.626 -0.547", "F 2.437 -0.998 1.707", "N -1.423 -2.134 1.807", "O -2.021 -1.762 -2.345", "O 1.715 -3.517 1.110", "O 0.329 -0.240 2.940", "H 2.054 -0.607 -1.369", "H 1.860 -0.671 0.303", "H -1.735 1.226 -4.076", "H 0.371 0.028 -4.283", "H 0.343 2.452 -4.318", "H 2.392 4.571 -0.467", "H 1.306 3.764 1.549", "H 3.583 3.090 1.040", "H -0.462 0.821 1.446", "H -3.084 0.596 -0.676", "H -2.520 2.892 -0.302", "H -3.050 1.461 1.582", "H 0.468 -0.168 3.896", "H -2.373 -1.759 1.722", "H -0.814 -1.442 2.306", "H -1.021 -2.330 0.847", "H -1.462 -3.004 2.346", "H -2.424 -0.975 -1.950", "H -1.382 -2.086 -1.661", "H 0.688 -1.334 -0.709", "H 0.999 -3.312 0.472", "H 1.206 -0.529 2.544", "H 2.031 -2.625 1.393"], "saddle 1": ["N -1.309 -0.252 0.931", "Si 0.085 0.908 0.773", "O -0.381 2.159 -0.145", "Si -0.765 2.600 -1.690", "O 0.092 1.494 2.312", "Si -0.150 2.882 3.162", "N 1.635 0.242 0.664", "Si 2.811 0.197 1.943", "F -0.674 -2.763 1.280", "F -0.031 -0.174 -1.387", "N 0.747 -2.762 -0.915", "O -2.206 -1.284 -2.374", "O -2.740 -3.239 -0.396", "O 2.066 0.036 -3.012", "H -1.009 -1.264 1.126", "H -1.883 -0.293 0.082", "H 0.391 2.446 -2.599", "H -1.126 4.036 -1.615", "H -1.933 1.840 -2.188", "H -1.570 3.299 3.066", "H 0.195 2.608 4.576", "H 0.715 3.966 2.637", "H 1.929 -0.130 -0.235", "H 3.196 1.552 2.410", "H 2.321 -0.566 3.118", "H 4.010 -0.479 1.391", "H 2.178 0.975 -3.219", "H 1.759 -2.865 -0.800", "H 0.521 -1.796 -1.239", "H 0.413 -3.449 -1.597", "H 0.246 -2.889 0.015", "H -1.396 -0.807 -2.061", "H -2.883 -0.597 -2.459", "H -1.928 0.024 1.702", "H -2.577 -2.550 -1.076", "H 1.264 0.007 -2.437", "H -2.013 -3.113 0.258"], "intermediate 1": ["N 0.355 0.101 1.834", "Si -1.154 0.044 0.605", "O -2.143 -0.168 1.930", "Si -3.764 -0.369 2.130", "O -0.490 -1.340 -0.045", "Si -1.045 -2.451 -1.127", "N -0.764 1.615 -0.007", "Si -1.811 2.606 -0.973", "F -2.512 -0.037 -0.480", "F 2.809 0.607 0.517", "N 2.852 -1.970 -0.102", "O 1.589 0.963 -1.804", "O 1.862 3.035 1.031", "O 2.015 -1.542 -2.774", "H 0.422 -0.779 2.351", "H 1.268 0.249 1.364", "H -4.006 -0.501 3.588", "H -4.525 0.800 1.626", "H -4.248 -1.597 1.453", "H -1.227 -1.868 -2.477", "H -2.329 -3.041 -0.673", "H -0.029 -3.528 -1.197", "H 0.003 2.129 0.438", "H -3.164 2.792 -0.389", "H -1.166 3.943 -1.061", "H -1.975 2.088 -2.354", "H 2.122 0.859 -0.974", "H 3.762 -2.424 0.024", "H 2.894 -0.961 0.215", "H 2.587 -1.976 -1.114", "H 2.146 -2.476 0.442", "H 2.733 -1.479 -3.421", "H 0.691 1.122 -1.453", "H 0.255 0.841 2.534", "H 1.888 3.160 1.990", "H 1.810 -0.604 -2.523", "H 2.291 2.157 0.877"], "saddle 2": ["N 0.737 -2.039 0.993", "Si -0.722 -1.031 0.217", "O -0.959 -0.390 1.780", "Si -1.615 0.990 2.362", "O 0.007 -1.365 -1.285", "Si -0.278 -0.832 -2.804", "N -1.970 -2.247 0.255", "Si -2.969 -2.665 1.586", "F -1.492 0.339 -0.463", "F 1.180 0.559 0.321", "N 0.198 2.701 -0.849", "O 2.247 2.706 -2.845", "O 2.932 0.354 -1.607", "O 2.026 0.905 2.785", "H 0.532 -2.350 1.946", "H 0.973 -2.863 0.434", "H -0.883 2.203 1.921", "H -1.549 0.921 3.844", "H -3.041 1.149 1.973", "H 0.595 -1.608 -3.721", "H -1.691 -1.057 -3.211", "H 0.029 0.608 -2.984", "H -2.065 -2.826 -0.577", "H -3.845 -3.793 1.166", "H -3.848 -1.555 2.043", "H -2.203 -3.112 2.783", "H 2.971 1.100 2.708", "H 0.167 3.537 -0.258", "H 0.560 1.869 -0.304", "H 0.836 2.857 -1.658", "H -0.746 2.483 -1.180", "H 1.934 2.495 -3.737", "H 2.563 1.844 -2.472", "H 1.569 -1.445 1.036", "H 3.812 0.381 -1.203", "H 1.714 0.792 1.850", "H 2.292 0.384 -0.845"], "intermediate 2": ["N -0.584 -1.302 -2.135", "Si -0.560 -0.589 -0.278", "O -0.338 0.149 1.309", "Si -1.527 0.563 2.356", "O -0.162 -2.196 0.251", "Si 0.617 -2.767 1.559", "N -2.322 -0.897 -0.097", "Si -3.047 -2.395 0.289", "F -0.902 0.969 -1.007", "F 1.127 -0.243 -0.599", "N 0.829 2.952 -0.146", "O 2.598 3.311 -2.340", "O 2.317 0.641 -2.832", "O 2.032 1.296 1.869", "H -1.051 -2.211 -2.169", "H -1.094 -0.680 -2.767", "H -2.518 1.507 1.779", "H -0.850 1.271 3.479", "H -2.251 -0.589 2.946", "H 0.720 -4.245 1.421", "H 1.998 -2.226 1.683", "H -0.090 -2.487 2.836", "H -2.950 -0.175 -0.442", "H -4.528 -2.207 0.288", "H -2.682 -2.931 1.628", "H -2.761 -3.492 -0.683", "H 1.202 0.772 1.707", "H 1.348 2.507 0.640", "H 0.118 2.275 -0.485", "H 1.492 3.176 -0.922", "H 0.371 3.807 0.182", "H 3.507 3.499 -2.061", "H 3.130 0.125 -2.942", "H 0.351 -1.432 -2.532", "H 2.592 2.346 -2.568", "H 1.963 1.598 2.787", "H 1.904 0.298 -2.007"], "saddle 3": ["N 1.489 1.229 1.802", "Si 0.263 0.384 0.505", "O 1.503 -0.794 0.142", "Si 2.681 -0.704 -0.999", "O 0.865 1.448 -0.723", "Si 0.701 3.022 -1.094", "N -0.974 -0.479 -0.587", "Si -0.854 -2.219 -0.818", "F -0.234 -0.563 1.876", "F -0.919 1.566 0.970", "N -0.948 0.496 -3.010", "O -2.664 -1.436 2.669", "O 2.087 -2.557 2.170", "O -3.573 0.989 1.541", "H 1.063 2.034 2.268", "H 2.354 1.561 1.368", "H 3.640 0.398 -0.732", "H 2.156 -0.566 -2.379", "H 3.431 -1.986 -0.924", "H 1.663 3.348 -2.178", "H -0.666 3.348 -1.586", "H 0.993 3.906 0.068", "H -1.923 -0.239 -0.285", "H 0.181 -2.509 -1.836", "H -0.570 -2.989 0.412", "H -2.163 -2.676 -1.355", "H -3.407 0.108 1.941", "H -1.456 -0.129 -3.641", "H -0.943 0.050 -1.832", "H -1.396 1.415 -3.053", "H 0.010 0.590 -3.359", "H -1.758 -1.199 2.373", "H -2.881 -2.249 2.190", "H 1.759 0.571 2.538", "H 1.332 -2.544 2.775", "H -2.673 1.301 1.325", "H 1.830 -1.927 1.455"], "intermediate 3": ["N 0.070 1.052 1.479", "Si -0.126 -0.770 0.792", "O 1.613 -0.830 0.677", "Si 2.564 -2.156 0.497", "O -0.325 -2.359 0.169", "Si -1.089 -3.730 0.603", "N -0.193 -0.057 -1.029", "Si -0.741 -1.206 -2.303", "F -0.160 -1.263 2.413", "F -1.830 -0.492 0.837", "N 0.748 3.707 -0.479", "O 2.969 1.495 -0.038", "O -3.241 1.830 1.033", "O -1.641 2.452 -1.213", "H -0.731 1.312 2.061", "H 0.899 1.112 2.076", "H 2.477 -2.738 -0.866", "H 3.964 -1.708 0.711", "H 2.258 -3.216 1.490", "H -2.515 -3.492 0.949", "H -0.435 -4.381 1.768", "H -1.035 -4.667 -0.548", "H 0.746 0.280 -1.274", "H -2.056 -1.762 -1.943", "H -0.889 -0.385 -3.531", "H 0.291 -2.231 -2.537", "H 0.164 1.791 0.775", "H -0.828 2.939 -0.898", "H 0.755 4.304 0.352", "H 0.930 4.321 -1.276", "H 1.556 3.077 -0.400", "H 2.514 0.660 0.215", "H 3.377 1.302 -0.894", "H -2.858 0.929 1.011", "H -4.183 1.711 0.838", "H -2.228 2.371 -0.431", "H -0.792 0.796 -1.083"], "saddle 4": ["N 1.190 0.804 0.124", "Si -0.481 1.536 -0.442", "O 0.235 2.491 -1.588", "Si -0.249 3.555 -2.742", "O -0.850 0.041 -1.121", "Si -2.243 -0.468 -1.863", "N -1.736 -0.145 1.733", "Si -1.837 0.727 3.222", "F -0.441 2.392 0.972", "F -2.072 2.067 -0.672", "N 3.462 -1.709 -0.697", "O 0.823 -2.302 -1.261", "O 0.163 -3.279 1.176", "O 1.401 -1.114 2.333", "H 1.673 0.329 -0.643", "H 1.816 1.549 0.445", "H -1.170 2.907 -3.708", "H -0.932 4.725 -2.134", "H 0.963 4.018 -3.458", "H -3.380 -0.528 -0.914", "H -2.594 0.399 -3.011", "H -1.966 -1.836 -2.359", "H -2.616 -0.356 1.264", "H -0.480 1.140 3.646", "H -2.697 1.915 3.002", "H -2.432 -0.042 4.356", "H 1.133 0.120 0.904", "H 0.969 -1.932 1.984", "H 3.583 -1.524 0.302", "H 3.869 -0.912 -1.193", "H 4.050 -2.517 -0.918", "H 1.778 -2.050 -1.080", "H 0.325 -1.461 -1.255", "H -0.801 -3.259 1.271", "H 0.340 -2.977 0.245", "H 2.343 -1.334 2.382", "H -1.138 -0.969 1.699"], "the products' complex": ["N 1.761 -1.555 1.606", "Si 0.896 0.204 1.493", "O 1.909 0.690 2.720", "Si 2.085 2.080 3.585", "O -0.520 -0.571 1.895", "Si -2.036 -0.086 2.309", "N -2.780 0.957 -1.806", "Si -2.888 -0.777 -1.669", "F 0.115 1.736 1.452", "F 2.203 -1.419 -1.666", "N 0.037 1.637 -2.166", "O 0.682 -3.248 -0.637", "O 1.360 0.380 -0.079", "O 1.118 -0.427 -3.798", "H 1.347 -2.244 0.957", "H 2.765 -1.515 1.405", "H 3.178 1.845 4.559", "H 0.846 2.416 4.327", "H 2.458 3.220 2.713", "H -2.695 0.674 1.220", "H -2.011 0.753 3.532", "H -2.827 -1.311 2.576", "H -3.311 1.372 -2.574", "H -1.789 -1.250 -0.793", "H -4.172 -1.273 -1.103", "H -2.720 -1.331 -3.033", "H 0.413 1.030 -2.926", "H 0.229 2.623 -2.366", "H -0.997 1.475 -2.076", "H 0.510 1.337 -1.283", "H -2.983 1.488 -0.956", "H 1.241 -2.576 -1.117", "H -0.230 -2.942 -0.755", "H 1.667 -1.938 2.550", "H 1.744 -0.365 -0.634", "H 1.582 -0.839 -3.013", "H 1.815 -0.251 -4.447"]}, "run_times": ["search by a learned potential (OrbMol-v2) plus a model of solvation (37 atoms): 1,113 s on 32 vCPUs (AMD EPYC).", "convergence of saddles, with the descents to their ends, by B3LYP-D4 in C-PCM water, in PySCF, 12 runs (37 atoms): 800 to 1,982 s each on 16 vCPUs (AMD EPYC, Intel Xeon).", "relaxation of the lowest candidates by B3LYP-D4 in C-PCM water, in PySCF, 5 runs (37 atoms): 756 to 1,031 s each on 16 vCPUs (AMD EPYC, Intel Xeon).", "vibrations by B3LYP-D4 in C-PCM water, in PySCF, 9 runs (37 atoms): 1,453 to 2,979 s each on 32 vCPUs (AMD EPYC, Intel Xeon).", "def2-TZVPD single points in PySCF, in four functionals in SMD water, and in ωB97M-V also in C-PCM and a vacuum, 15 runs (37 atoms): 1,114 to 1,600 s each on 8 vCPUs (AMD EPYC, Intel Xeon).", "search by a learned potential (OrbMol-v2) plus a model of solvation, 3 runs (15 to 20 atoms): 150 to 483 s each on 16 vCPUs (AMD EPYC).", "relaxation of the lowest candidates by B3LYP-D4 in C-PCM water, in PySCF (20 atoms): 224 s on 8 vCPUs (Intel Xeon).", "vibrations by B3LYP-D4 in C-PCM water, in PySCF, 3 runs (15 to 20 atoms): 123 to 406 s each on 16 vCPUs (AMD EPYC).", "relaxation of the lowest candidates by B3LYP-D4 in C-PCM water, in PySCF, 4 runs (2 to 17 atoms): 12 to 225 s each on 4 vCPUs (AMD EPYC).", "search by a learned potential (OrbMol-v2) plus a model of solvation, 2 runs (2 to 7 atoms): 11 to 22 s each on 4 vCPUs (AMD EPYC).", "vibrations by B3LYP-D4 in C-PCM water, in PySCF, 2 runs (2 to 7 atoms): 7 to 32 s each on 4 vCPUs (AMD EPYC).", "def2-TZVPD single points in PySCF, in four functionals in SMD water, and in ωB97M-V also in C-PCM and a vacuum, 5 runs (2 to 20 atoms): 11 to 316 s each on 4 vCPUs (AMD EPYC)."]}